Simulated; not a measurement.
{"material": "amorphous SiO₂/largely crystalline HfO₂ with an oxide layer of 50% Sc and 50% Sr", "family": "dipole layers between amorphous silica and largely crystalline hafnia", "design": {"dopant": "Sr", "codopant": "Sc", "share": 50}, "added_cations_1e14_per_cm2": {"Sc": 3.63, "Sr": 3.63}, "method": "Learned potentials made this structure. NEP89 quenched the two films, and PET-MAD relaxed them, and then, with every mass set to 25 u, melted the middle of the stack at 5000 K, held it at 3200 K for 4.5 ps, cooled it to 1400 K in 9 ps and then to 100 K, and relaxed it. r²SCAN at 500 eV (PAW, Γ point, dipole correction) then relaxed it for up to 12 steps, towards 0.12 eV/Å. Atoms tagged 0 stayed where the potentials put them, and those tagged 2 moved as one body. The undoped stacks' and crystalline oxides' values were calculated beforehand in the DFT code, with the same PAW files. A threshold shift is the vacuum step of a blank, which is the same stack with a layer of HfO₂, less this stack's.", "check_against_measurements": "This method missed its check: for six elements, differences between mean shifts were 0.32 V off, where 0.25 was allowed and predicting no change gives 0.44. That supports a large change's direction, and not its size. The other quantities are unchecked. Measured with Sc alone, in other stacks: −0.05 V for a whole film of its oxide, with fixed charge taken out (Adachi et al., ECS Transactions 11(4), 157, 2007). Measured with Sr alone, in other stacks: the most negative of five caps of unknown dose (Kirsch et al., Applied Physics Letters, 2008), whose shifts were 0.25 to 0.6 V in size (Sivasubramani et al., VLSI Symposium 2007).", "limits": "There is no silicon channel, gate metal or fixed charge, and the layer was put at the interface by hand. The potentials have no explicit long-range electrostatics. PET-MAD's energies favour large dipoles more than r²SCAN's do, so it probably exaggerates differences between layers. The slab's free faces can set its gap. The melt's height is fixed by an assumed volume for each oxide, which the added thickness mostly repeats.", "note": "This is one small glass. Its step scatters from glass to glass by 0.6 to 1.2 V, depending on the layer, so only the mean of many is a prediction. A state's shares are as the DFT code divides it among the atoms, and another division would give other shares.", "zero_of_the_shifts": "The blank only adds HfO₂ to HfO₂, which should shift nothing, yet its vacuum step lies 0.26 ± 0.05 V from that of the stack with no layer, for an unknown cause. So the zero of these shifts is unsure by about that much, and those from the blank were mostly more negative than the measured ones.", "threshold_shift_of_all_cells_V": {"mean": -0.715, "standard_error": 0.079, "cells": 128, "mean_from_the_stack_with_no_layer": -0.45}, "r2SCAN": {"vacuum_step_hafnia_less_silica_eV": -0.626, "slab_gap_eV": 4.165, "highest_filled_state_shares": {"O": 0.94, "Si": 0.0, "Hf": 0.04, "Sc": 0.0, "Sr": 0.02}, "lowest_empty_state_shares": {"O": 0.39, "Si": 0.0, "Hf": 0.6, "Sc": 0.01, "Sr": 0.0}, "threshold_shift_V": -0.867, "largest_force_left_eV_per_angstrom": 0.045, "dopants": {"Sc": {"effective_coordination_number": 4.96, "oxygen_bond_angstrom": 2.051, "share_of_its_oxygens_on_Si": 0.29, "share_of_its_oxygens_on_Hf": 0.65}, "Sr": {"effective_coordination_number": 5.42, "oxygen_bond_angstrom": 2.541, "share_of_its_oxygens_on_Si": 0.2, "share_of_its_oxygens_on_Hf": 0.75}}, "Si_O_Si_bridges": 45, "oxygens_on_one_Si": 6, "O_O_bonds": 0}, "HSE06_on_that_structure": {"vacuum_step_hafnia_less_silica_eV": -0.714, "slab_gap_eV": 5.191}, "structure_from_the_learned_potentials": {"cell_angstrom": [10.5, 10.5, 29.0], "elements": "O Si Si O O Si Si O O Si O O Si O O O O O Si O O O O O O O O O Si O O Si O O O Si Si O O O Si O O O Si O O Si O O Si Si Si O Si O O O O Si O O Si Si Si O Si Si O O O O Hf Hf O Hf Hf O O O Hf Hf O O O O O O O O O O Hf O O O Hf Hf Hf O O O O O O Hf O Hf O O O O O O O O O Hf Hf Hf O O O Hf O O O Hf O O Hf Hf Hf O O Hf O O Hf O O Hf O Hf Sc O O O Sc Sc O O O O O Sr O Sc Sr O Sr Sr", "tags": "100010111110100100110000101010101110111100001000010111000110101000100110121112112212122212122221121221112221121211222221211111121211212222111122111111111111111111", "positions_angstrom": [[10.238, 0.117, 9.948], [2.773, 7.508, 6.131], [5.548, 6.995, 6.935], [3.584, 1.217, 7.876], [2.455, 2.97, 12.836], [3.217, 6.475, 8.642], [10.228, 4.994, 10.68], [9.756, 2.068, 19.772], [5.056, 2.294, 9.899], [4.623, 9.918, 11.57], [7.676, 2.658, 9.183], [2.497, 7.604, 7.731], [1.625, 2.536, 11.536], [8.548, 8.969, 5.973], [0.393, 4.509, 6.71], [0.174, 9.122, 12.118], [6.854, 7.806, 7.447], [10.115, 5.268, 9.073], [3.775, 1.401, 9.484], [4.786, 8.334, 11.34], [9.142, 8.653, 8.544], [6.147, 5.694, 6.174], [2.276, 0.732, 5.744], [8.913, 0.657, 7.51], [0.189, 6.385, 11.415], [10.33, 0.14, 5.366], [8.743, 0.261, 12.21], [8.212, 4.478, 7.417], [10.206, 0.081, 11.561], [4.796, 1.503, 5.594], [0.752, 3.772, 10.977], [2.027, 4.667, 6.664], [3.203, 6.472, 10.262], [5.918, 1.555, 15.202], [2.486, 2.013, 10.264], [0.05, 9.358, 8.964], [6.176, 3.341, 9.418], [2.78, 2.191, 15.399], [4.107, 10.464, 10.138], [2.328, 7.796, 12.174], [6.69, 4.342, 6.874], [7.545, 0.778, 5.25], [4.416, 7.71, 5.979], [2.776, 3.269, 6.254], [7.384, 0.787, 11.485], [5.593, 3.934, 8.017], [2.401, 5.958, 5.696], [9.656, 5.201, 7.525], [9.346, 6.672, 6.914], [7.037, 4.54, 13.275], [8.824, 0.057, 5.978], [2.574, 3.477, 14.408], [0.915, 7.827, 11.387], [0.94, 8.318, 9.836], [1.202, 10.078, 6.071], [2.55, 5.073, 8.152], [4.798, 6.534, 8.296], [8.853, 4.542, 11.366], [4.429, 6.239, 12.822], [6.364, 1.635, 6.007], [6.383, 4.415, 10.603], [6.475, 1.238, 7.589], [7.401, 4.005, 11.826], [3.366, 1.736, 6.361], [7.773, 1.135, 8.572], [0.888, 9.844, 7.662], [3.762, 7.111, 11.682], [8.456, 7.984, 7.239], [6.737, 3.186, 5.762], [1.413, 4.578, 14.713], [7.498, 0.285, 9.925], [1.851, 8.677, 5.478], [4.502, 3.132, 19.601], [4.554, 2.164, 23.324], [9.725, 4.577, 20.102], [8.03, 3.12, 19.624], [1.046, 8.774, 19.624], [2.802, 1.015, 23.748], [6.284, 4.52, 19.871], [7.874, 1.768, 17.972], [2.8, 10.081, 22.221], [6.306, 10.079, 22.219], [1.062, 4.94, 18.177], [4.553, 3.416, 21.742], [2.748, 2.163, 19.559], [6.305, 8.707, 23.689], [9.804, 8.706, 23.7], [8.064, 8.668, 21.738], [6.193, 9.073, 15.405], [2.801, 6.268, 23.75], [6.306, 9.522, 20.069], [4.553, 0.692, 21.934], [9.801, 4.826, 22.225], [8.053, 5.944, 21.93], [6.304, 1.014, 23.747], [2.826, 9.856, 20.083], [8.212, 8.491, 19.619], [4.553, 7.414, 23.321], [1.159, 6.398, 15.596], [1.045, 8.668, 21.738], [8.056, 3.418, 21.741], [9.758, 9.869, 20.089], [4.764, 9.589, 18.01], [4.886, 1.812, 17.895], [1.052, 0.695, 21.932], [2.8, 4.827, 22.228], [4.552, 5.941, 21.935], [1.018, 3.214, 19.473], [8.18, 4.381, 17.963], [6.305, 3.456, 23.696], [5.817, 6.558, 15.99], [8.055, 0.695, 21.929], [9.495, 0.527, 16.048], [3.612, 9.616, 15.536], [1.052, 3.417, 21.745], [2.799, 8.707, 23.689], [6.303, 6.266, 23.748], [8.055, 2.162, 23.323], [6.303, 4.828, 22.224], [6.296, 5.425, 17.74], [4.554, 8.666, 21.738], [7.35, 2.35, 11.869], [2.571, 7.429, 19.479], [4.676, 8.169, 16.479], [2.934, 4.624, 20.111], [0.716, 2.121, 17.78], [10.022, 7.396, 19.523], [8.055, 7.414, 23.32], [7.716, 6.88, 18.482], [9.799, 3.454, 23.699], [9.804, 0.715, 18.009], [6.344, 0.532, 18.514], [1.05, 7.415, 23.322], [0.774, 9.73, 17.924], [9.8, 6.262, 23.75], [9.803, 10.076, 22.223], [9.803, 1.011, 23.75], [1.051, 5.943, 21.934], [4.336, 8.514, 19.68], [8.015, 9.702, 18.064], [6.356, 4.157, 16.094], [9.624, 5.762, 18.398], [2.803, 3.457, 23.7], [1.052, 2.161, 23.327], [4.804, 2.913, 16.135], [6.103, 0.008, 12.107], [4.906, 6.997, 18.422], [4.432, 4.372, 17.9], [5.156, 10.442, 14.459], [2.968, 5.774, 18.42], [0.63, 7.939, 14.639], [9.93, 6.494, 16.56], [0.706, 1.248, 12.092], [2.861, 6.908, 16.547], [3.753, 10.328, 12.843], [1.707, 9.996, 14.142], [4.036, 4.178, 14.639], [5.548, 5.393, 14.306], [2.701, 0.716, 17.514], [6.293, 1.872, 20.013], [8.733, 8.701, 15.824], [8.138, 2.576, 15.575]]}, "structure_after_r2SCAN": {"cell_angstrom": [10.5, 10.5, 29.0], "elements": "O Si Si O O Si Si O O Si O O Si O O O O O Si O O O O O O O O O Si O O Si O O O Si Si O O O Si O O O Si O O Si O O Si Si Si O Si O O O O Si O O Si Si Si O Si Si O O O O Hf Hf O Hf Hf O O O Hf Hf O O O O O O O O O O Hf O O O Hf Hf Hf O O O O O O Hf O Hf O O O O O O O O O Hf Hf Hf O O O Hf O O O Hf O O Hf Hf Hf O O Hf O O Hf O O Hf O Hf Sc O O O Sc Sc O O O O O Sr O Sc Sr O Sr Sr", "tags": "100010111110100100110000101010101110111100001000010111000110101000100110121112112212122212122221121221112221121211222221211111121211212222111122111111111111111111", "positions_angstrom": [[10.201, 0.125, 9.919], [2.773, 7.508, 6.131], [5.548, 6.995, 6.935], [3.584, 1.217, 7.876], [2.483, 2.88, 12.71], [3.217, 6.475, 8.642], [10.223, 4.989, 10.671], [9.609, 1.817, 19.53], [5.016, 2.284, 9.901], [4.525, 9.855, 11.503], [7.667, 2.65, 9.181], [2.497, 7.604, 7.731], [1.58, 2.51, 11.454], [8.548, 8.969, 5.973], [0.393, 4.509, 6.71], [0.189, 9.158, 12.089], [6.854, 7.806, 7.447], [10.115, 5.268, 9.073], [3.753, 1.367, 9.473], [4.73, 8.271, 11.321], [9.142, 8.653, 8.544], [6.147, 5.694, 6.174], [2.276, 0.732, 5.744], [8.913, 0.657, 7.51], [0.097, 6.402, 11.408], [10.33, 0.14, 5.366], [8.664, 0.154, 12.169], [8.212, 4.478, 7.417], [10.146, 0.085, 11.531], [4.796, 1.503, 5.594], [0.803, 3.812, 10.911], [2.027, 4.667, 6.664], [3.172, 6.425, 10.246], [5.792, 1.376, 15.058], [2.414, 1.917, 10.199], [0.05, 9.358, 8.964], [6.152, 3.316, 9.417], [2.641, 2.026, 15.235], [4.1, 10.402, 10.047], [2.288, 7.711, 12.17], [6.69, 4.342, 6.874], [7.545, 0.778, 5.25], [4.416, 7.71, 5.979], [2.776, 3.269, 6.254], [7.311, 0.711, 11.458], [5.593, 3.934, 8.017], [2.401, 5.958, 5.696], [9.656, 5.201, 7.525], [9.346, 6.672, 6.914], [7.074, 4.448, 13.252], [8.824, 0.057, 5.978], [2.47, 3.346, 14.286], [0.882, 7.819, 11.396], [0.934, 8.318, 9.839], [1.202, 10.078, 6.071], [2.55, 5.073, 8.152], [4.798, 6.534, 8.296], [8.872, 4.442, 11.337], [4.396, 6.136, 12.773], [6.364, 1.635, 6.007], [6.385, 4.383, 10.603], [6.475, 1.238, 7.589], [7.414, 3.929, 11.798], [3.366, 1.736, 6.361], [7.773, 1.135, 8.572], [0.888, 9.844, 7.662], [3.719, 7.042, 11.674], [8.456, 7.984, 7.239], [6.737, 3.186, 5.762], [1.272, 4.416, 14.518], [7.45, 0.257, 9.889], [1.851, 8.677, 5.478], [4.35, 2.885, 19.385], [4.396, 1.902, 23.082], [9.578, 4.328, 19.861], [7.894, 2.868, 19.387], [0.891, 8.526, 19.386], [2.645, 0.754, 23.506], [6.132, 4.277, 19.641], [7.738, 1.516, 17.732], [2.643, 9.82, 21.979], [6.149, 9.818, 21.977], [0.906, 4.702, 17.93], [4.396, 3.155, 21.5], [2.591, 1.931, 19.36], [6.148, 8.445, 23.447], [9.646, 8.444, 23.458], [7.907, 8.407, 21.496], [6.008, 8.867, 15.175], [2.644, 6.006, 23.508], [6.162, 9.28, 19.83], [4.396, 0.43, 21.692], [9.644, 4.564, 21.983], [7.896, 5.683, 21.688], [6.147, 0.753, 23.505], [2.669, 9.611, 19.832], [8.066, 8.256, 19.382], [4.396, 7.153, 23.079], [1.0, 6.252, 15.372], [0.888, 8.407, 21.496], [7.898, 3.157, 21.499], [9.605, 9.628, 19.841], [4.624, 9.343, 17.796], [4.734, 1.567, 17.705], [0.895, 0.434, 21.69], [2.642, 4.566, 21.986], [4.394, 5.68, 21.693], [0.862, 2.984, 19.237], [8.047, 4.135, 17.728], [6.147, 3.195, 23.454], [5.738, 6.382, 15.846], [7.898, 0.434, 21.687], [9.403, 0.3, 15.793], [3.452, 9.45, 15.39], [0.895, 3.155, 21.503], [2.642, 8.446, 23.447], [6.146, 6.005, 23.506], [7.898, 1.9, 23.081], [6.146, 4.567, 21.982], [6.155, 5.202, 17.573], [4.397, 8.405, 21.496], [7.321, 2.275, 11.84], [2.407, 7.193, 19.213], [4.514, 7.961, 16.267], [2.775, 4.385, 19.867], [0.586, 1.871, 17.556], [9.876, 7.16, 19.266], [7.897, 7.153, 23.078], [7.561, 6.617, 18.313], [9.642, 3.192, 23.457], [9.667, 0.469, 17.767], [6.206, 0.292, 18.29], [0.892, 7.154, 23.08], [0.631, 9.479, 17.675], [9.643, 6.001, 23.508], [9.646, 9.815, 21.981], [9.646, 0.75, 23.508], [0.893, 5.681, 21.692], [4.177, 8.263, 19.454], [7.869, 9.444, 17.808], [6.215, 3.957, 15.911], [9.479, 5.524, 18.16], [2.646, 3.195, 23.458], [0.895, 1.9, 23.085], [4.651, 2.718, 15.987], [6.006, -0.047, 12.046], [4.742, 6.741, 18.222], [4.285, 4.126, 17.683], [4.981, 10.293, 14.326], [2.814, 5.529, 18.173], [0.477, 7.802, 14.431], [9.776, 6.311, 16.339], [0.558, 1.324, 12.043], [2.714, 6.711, 16.313], [3.587, 10.275, 12.716], [1.486, 9.993, 14.195], [3.901, 4.066, 14.571], [5.49, 5.2, 14.236], [2.576, 0.47, 17.396], [6.165, 1.621, 19.789], [8.545, 8.48, 15.542], [7.999, 2.397, 15.382]]}, "run_times": ["melt and quench of 2 cells with the learned potential PET-MAD, 64 runs (162 atoms): 1,805 to 4,701 s each on 4 vCPUs (AMD EPYC, Intel Xeon).", "r²SCAN relaxation, 128 runs (162 atoms): 118 to 1,779 s each on 16 vCPUs (AMD EPYC, Intel Xeon).", "HSE06 single point, 4 runs (162 atoms): 430 to 992 s each on 16 vCPUs (AMD EPYC, Intel Xeon)."]}